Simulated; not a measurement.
{"material": "ZrO2 with Mg on 6.25% of the cation sites and compensating vacancies on 3.12% of the O sites, stress-free", "series": ["Fluorite oxides with 2 Mg on cation sites and 2 anion vacancies, in a cell of 32 formula units, stress-free: the host changes", "ZrO2 with 2 X on cation sites and 2 anion vacancies, in a cell of 32 formula units, stress-free: the element X changes", "ZrO2 with n Mg on cation sites and n anion vacancies, in a cell of 32 formula units, stress-free: the number n changes"], "method": "Plane-wave PAW DFT in our DFT code, with static nuclei, in a neutral periodic cell of 32 formula units, Zr30Mg2O62. Structures were searched with the learned potential PET-MAD, which also proposed the steps, and relaxed on r²SCAN+rVV10's forces at the k-point (¼, ¼, ¼). Values in r²SCAN, PBEsol and LDA are each relaxed again in that functional, on its own lattice, and HSE06's are single points on the r²SCAN+rVV10 structures. Energies, gaps and charges are taken on four k-points that include Γ, after a search for lower electronic states, which also tries spin in the main method, and in the others if the gap is narrow. A gap is between the last filled and the first empty level there, a defect's included. The smooth cutoff is centred at 570 eV, or 510 eV in HSE06. The cell's edges are free and its angles held. The polar phase's long axis is a, its polar and spacer layers alternate along b, and its polar axis is c. Space groups are those of the pure oxides. The starting state was tested for a plateau by relaxing its atoms further, towards 0.001 eV/Å, and then its cell if they moved, and any fall of over 0.5 meV per formula unit was kept. The reversed states and any minimum on a route weren't tested so. The cations are in one fixed quasi-random arrangement. Coordinations are Hoppe's effective ones, with their weighted bond lengths. The dopants' and vacancies' sites aren't searched again in the reversed state, so it can differ in energy. Uniform reversal is a climbing elastic band on which the rows of anions along c are held in step, as is the ions' net shift along a and b. The atoms are otherwise free. A barrier is its top over the starting state. That top wasn't tested for a second unstable direction, so a lower way may lie beside it. The polarisation is half the charge that a reversal moves along c, by Berry phases. Those phases, and the images' and the reversed state's energies, are at (¼, ¼, ¼). The steepest slope is the field along c at which the band's own path would run downhill throughout. Nothing is relaxed in a field, so it only estimates the intrinsic coercive field. Real films switch by nuclei and moving walls, at lower fields. The free path holds no atoms, and its barrier depends on the cell's size. It was searched with PET-MAD, on which its way between the saddles rests. The other methods have only the saddle that is highest in the main one.", "known_errors": ["The checks against measurements give mean differences, for r²SCAN+rVV10 unless another method is named. Our marks were set beforehand. A value's is in brackets, and changes between compositions or stresses have to be within 50% of their size, with 80% going the right way.", "The polarisation by the tetragonal route, against spontaneous ones inferred from Y-doped HfO2 films: 12% off on 3 values (mark 20%). This met our marks.", "That polarisation, against √3 times the remanent one of (111) HfO2 films with Ce, Y or Zr: 2.1 times as large on 5 values (mark 20%); the changes are 46% off; 2 of 2 go the right way. This missed our marks. A remanent value counts only the part of a film that is polar and switches.", "The steepest slope of a uniform reversal's energy against its polarisation, on the route where it's least, against the coercive fields along c of (111) HfO2 films with Ce, Y or Zr: 7.7 times as large on 5 values (mark 50%). This missed our marks. Films switch by nuclei and moving walls.", "Barriers have no measured values. Other dopants weren't checked, nor the effects of vacancies or strain.", "VASP's r²SCAN+rVV10 differs by 4% on 22 barriers (of 74 meV per formula unit on average).", "In undoped crystals, on 24 barriers (of 106 meV per formula unit on average), the differences from the RPA are 5% for r²SCAN+rVV10, 7% for r²SCAN, 5% for PBEsol, 9% for LDA and 12% for HSE06.", "The free path is searched twice, the second time harder, and the lower sound one is kept. ", "Our DFT code warns that the Berry phases' mesh is coarse, but 2×2×4 k-points changed 15 polarisations by 0.3% at most.", "Another quasi-random arrangement of the dopants changed 48 uniform barriers by 11% on average, and 37 meV per formula unit at most."], "doubts": ["Some of these results are doubtful; see the notes after them."], "starting_state": {"r²SCAN+rVV10": {"a_b_c_A": [5.239, 5.067, 5.096], "volume_per_cation_site_A3": 33.82, "by_element": {"Mg": {"coordination": 5.4, "bond_A": 2.093, "bader_charge_e": 1.77}, "Zr": {"coordination": 6.5, "bond_A": 2.138, "bader_charge_e": 2.68}, "O": {"coordination": 3.4, "bond_A": 2.136, "bader_charge_e": -1.36}}, "mean_anion_shifts_from_fluorite_A": {"tetragonal_along_a": 0.321, "polar_along_c": 0.234, "antipolar_along_c": 0.234}}, "gap_eV": {"r²SCAN+rVV10": 4.15, "HSE06": 5.25}}, "uniform_reversal": {"by the tetragonal structure": {"motion": "The threefold oxygens go back through their fluorite sites, and the same layers end polar.", "barrier_meV_per_formula_unit": {"r²SCAN+rVV10": 11.7, "r²SCAN": 12.9, "PBEsol": 12.1, "HSE06": 13.0}, "polarisation_uC_per_cm2": {"r²SCAN+rVV10": 43.9, "r²SCAN": 42.7, "PBEsol": 45.0}, "steepest_slope_as_a_field_there_and_back_MV_per_cm": {"r²SCAN+rVV10": [5.5, 4.6], "r²SCAN": [4.3, 5.0], "PBEsol": [5.4, 4.7]}, "reversed_state's_energy_meV_per_formula_unit": {"r²SCAN+rVV10": 0.4, "r²SCAN": 0.5, "PBEsol": 0.4}, "r²SCAN+rVV10": {"tetragonal_minimum": "yes", "note": "A structure on the way lies below both polar states, so they're only metastable against it.", "anions'_mean_travel_against_the_cations_A": 0.483, "effective_charge_of_an_anion_over_that_travel_e": -1.98, "images": {"charge_switched_uC_per_cm2": [0.0, 5.9, 12.3, 19.1, 27.3, 35.7, 44.5, 53.4, 61.8, 69.6, 76.0, 82.1, 87.9], "energy_meV_per_formula_unit": [0.0, 2.4, 6.3, 7.5, 4.9, -2.2, -7.0, -1.3, 8.1, 11.8, 9.2, 3.5, 0.4], "largest_force_left_eV_per_A": 0.03}}, "top": {"r²SCAN+rVV10": {"a_b_c_A": [5.208, 5.086, 5.092], "volume_per_cation_site_A3": 33.72, "by_element": {"Mg": {"coordination": 5.2, "bond_A": 2.081, "bader_charge_e": 1.77}, "Zr": {"coordination": 6.4, "bond_A": 2.137, "bader_charge_e": 2.69}, "O": {"coordination": 3.3, "bond_A": 2.135, "bader_charge_e": -1.36}}, "mean_anion_shifts_from_fluorite_A": {"tetragonal_along_a": 0.282, "polar_along_c": -0.142, "antipolar_along_c": -0.112}}, "gap_eV": {"r²SCAN+rVV10": 4.33, "HSE06": 5.44}}}, "with the layers changing roles": {"motion": "The spacer layers turn polar as the polar ones turn into spacers. Halfway is the Pbcn structure, or the tetragonal one where the antipolar shift vanishes.", "barrier_meV_per_formula_unit": {"r²SCAN+rVV10": 28.9, "r²SCAN": 28.2, "HSE06": 28.7}, "polarisation_uC_per_cm2": {"r²SCAN+rVV10": 42.8, "r²SCAN": 41.0, "PBEsol": 43.7}, "steepest_slope_as_a_field_there_and_back_MV_per_cm": {"r²SCAN+rVV10": [7.6, 3.6], "r²SCAN": [5.9, 2.5], "PBEsol": [6.8, 3.2]}, "reversed_state's_energy_meV_per_formula_unit": {"r²SCAN+rVV10": 25.1, "r²SCAN": 24.1, "PBEsol": 25.6}, "antipolar_shift_near_halfway_A": {"r²SCAN+rVV10": 0.01, "r²SCAN": 0.01, "PBEsol": 0.01}, "r²SCAN+rVV10": {"anions'_mean_travel_against_the_cations_A": 0.471, "effective_charge_of_an_anion_over_that_travel_e": -1.98, "images": {"charge_switched_uC_per_cm2": [0.0, 3.7, 7.3, 11.0, 15.1, 19.3, 23.6, 28.5, 33.5, 38.4, 43.9, 48.6, 53.2, 57.9, 62.7, 67.1, 71.0, 75.0, 78.6, 82.1, 85.5], "energy_meV_per_formula_unit": [0.0, 1.2, 3.7, 6.2, 8.3, 9.1, 8.8, 7.3, 4.7, 1.0, -1.1, 1.3, 7.2, 14.8, 21.3, 26.3, 28.8, 29.0, 27.8, 26.0, 25.1], "largest_force_left_eV_per_A": 0.07}}, "top": {"r²SCAN+rVV10": {"a_b_c_A": [5.231, 5.092, 5.085], "volume_per_cation_site_A3": 33.87, "by_element": {"Mg": {"coordination": 5.2, "bond_A": 2.088, "bader_charge_e": 1.77}, "Zr": {"coordination": 6.3, "bond_A": 2.131, "bader_charge_e": 2.68}, "O": {"coordination": 3.3, "bond_A": 2.133, "bader_charge_e": -1.36}}, "mean_anion_shifts_from_fluorite_A": {"tetragonal_along_a": 0.31, "polar_along_c": -0.174, "antipolar_along_c": 0.171}}, "gap_eV": {"r²SCAN+rVV10": 4.12, "HSE06": 5.23}}}, "across the cation planes": {"motion": "The threefold oxygens go on through a plane of cations, by the Pbcm structure. That moves charge the opposite way to the other two routes.", "barrier_meV_per_formula_unit": {"r²SCAN+rVV10": 134.4, "r²SCAN": 143.3, "PBEsol": 134.5, "HSE06": 160.2}, "polarisation_uC_per_cm2": {"r²SCAN+rVV10": 71.8, "r²SCAN": 72.3, "PBEsol": 71.3}, "steepest_slope_as_a_field_there_and_back_MV_per_cm": {"r²SCAN+rVV10": [19.9, 12.6], "r²SCAN": [21.9, 12.9], "PBEsol": [21.4, 12.6]}, "reversed_state's_energy_meV_per_formula_unit": {"r²SCAN+rVV10": 20.5, "r²SCAN": 21.1, "PBEsol": 19.8}, "r²SCAN+rVV10": {"anions'_mean_travel_against_the_cations_A": 0.781, "effective_charge_of_an_anion_over_that_travel_e": -2.0, "images": {"charge_switched_uC_per_cm2": [0.0, 8.5, 18.3, 30.9, 47.2, 70.0, 92.1, 112.8, 127.0, 135.7, 143.6], "energy_meV_per_formula_unit": [0.0, 10.4, 49.4, 92.4, 118.1, 134.5, 117.1, 80.3, 48.2, 26.5, 20.5], "largest_force_left_eV_per_A": 0.07}}, "top": {"r²SCAN+rVV10": {"a_b_c_A": [5.277, 5.007, 5.028], "volume_per_cation_site_A3": 33.21, "by_element": {"Mg": {"coordination": 5.1, "bond_A": 2.073, "bader_charge_e": 1.77}, "Zr": {"coordination": 6.1, "bond_A": 2.124, "bader_charge_e": 2.67}, "O": {"coordination": 3.1, "bond_A": 2.111, "bader_charge_e": -1.35}}, "mean_anion_shifts_from_fluorite_A": {"tetragonal_along_a": 0.328, "polar_along_c": 0.604, "antipolar_along_c": 0.598}}, "gap_eV": {"r²SCAN+rVV10": 3.82, "HSE06": 4.9}}}}, "easiest_uniform_route": {"r²SCAN+rVV10": "by the tetragonal structure", "r²SCAN": "by the tetragonal structure", "PBEsol": "by the tetragonal structure", "HSE06": "by the tetragonal structure"}, "lowest_free_path_found": {"search": "PET-MAD relaxed 14 paths, towards 3 reversed states. The one that was kept, by its r²SCAN+rVV10 top, began as the route by the tetragonal structure, taken as a moving front. It has 2 high summits in PET-MAD, of which r²SCAN+rVV10 refined 1.", "barrier_meV_per_formula_unit": {"r²SCAN+rVV10": 9.5, "r²SCAN": 10.8, "PBEsol": 9.7, "HSE06": 11.0}, "r²SCAN+rVV10": {"barrier_eV_per_cell": 0.3, "barrier_over_the_lowest_uniform_one": 0.81, "rows_of_oxygen_at_the_top": {"under a fifth of the way": 0, "on their way": 5, "over four fifths of the way": 3}}, "top": {"r²SCAN+rVV10": {"a_b_c_A": [5.205, 5.086, 5.092], "volume_per_cation_site_A3": 33.71, "by_element": {"Mg": {"coordination": 5.2, "bond_A": 2.081, "bader_charge_e": 1.77}, "Zr": {"coordination": 6.4, "bond_A": 2.138, "bader_charge_e": 2.69}, "O": {"coordination": 3.3, "bond_A": 2.136, "bader_charge_e": -1.36}}, "mean_anion_shifts_from_fluorite_A": {"tetragonal_along_a": 0.28, "polar_along_c": -0.147, "antipolar_along_c": -0.116}}, "gap_eV": {"r²SCAN+rVV10": 4.34, "HSE06": 5.46}}}, "changes": {"from": "ZrO2, stress-free", "the barrier to uniform reversal by the tetragonal structure, in meV per formula unit": {"r²SCAN+rVV10": -30.5, "r²SCAN": -27.9, "PBEsol": -29.4, "HSE06": -28.1, "methods_agree_on_the_sign": "yes among these, but the polar phase isn't kept in LDA"}, "the barrier to uniform reversal with the layers changing roles, in meV per formula unit": "Not compared, as the two cases' bands pass by different structures halfway.", "the barrier to uniform reversal across the cation planes, in meV per formula unit": {"r²SCAN+rVV10": 5.3, "r²SCAN": 0.9, "PBEsol": -0.3, "HSE06": -3.6, "methods_agree_on_the_sign": "no among these, but the polar phase isn't kept in LDA"}, "the barrier on the lowest free path found, in meV per formula unit": {"r²SCAN+rVV10": -32.7, "r²SCAN": -30.0, "PBEsol": -31.9, "HSE06": -29.9, "methods_agree_on_the_sign": "yes among these, but the polar phase isn't kept in LDA", "note": "The two paths differ in kind, as only one has its rows in step at its top."}, "the polarisation that reverses by the tetragonal structure, in μC/cm²": {"r²SCAN+rVV10": -9.8, "r²SCAN": -9.0, "PBEsol": -9.5, "methods_agree_on_the_sign": "yes among these, but the polar phase isn't kept in LDA"}, "the polarisation that reverses across the cation planes, in μC/cm²": {"r²SCAN+rVV10": 5.3, "r²SCAN": 4.5, "PBEsol": 5.1, "methods_agree_on_the_sign": "yes among these, but the polar phase isn't kept in LDA"}}, "r²SCAN+rVV10_structure_at_the_top_by_the_tetragonal_structure": {"cell_A": [[10.416, 0.0, 0.0], [0.0, 10.173, 0.0], [0.0, 0.0, 10.185]], "fractional_positions": {"Mg": "0.9924 0.9953 0.0281; 0.2671 0.5360 0.2807", "Zr": "0.9967 0.0052 0.5177; 0.9898 0.2369 0.2536; 0.0039 0.2468 0.7712; 0.0015 0.5007 0.0310; 0.9896 0.5111 0.5258; 0.0108 0.7490 0.2652; 0.0085 0.7501 0.7837; 0.2559 0.0085 0.2735; 0.2551 0.9948 0.7733; 0.2233 0.2250 0.0119; 0.2493 0.2392 0.5354; 0.2597 0.5070 0.7812; 0.2415 0.7418 0.0310; 0.2373 0.7415 0.5268; 0.4865 0.0084 0.0276; 0.4919 0.0009 0.5229; 0.5064 0.2460 0.2834; 0.5018 0.2515 0.7763; 0.5088 0.5120 0.0144; 0.4872 0.5058 0.5205; 0.5108 0.7436 0.2743; 0.5071 0.7502 0.7718; 0.7583 0.9988 0.2717; 0.7645 0.0057 0.7742; 0.7338 0.2397 0.0250; 0.7399 0.2415 0.5282; 0.7638 0.5043 0.2752; 0.7642 0.5086 0.7768; 0.7472 0.7544 0.0207; 0.7422 0.7450 0.5272", "O": "0.1306 0.1088 0.1497; 0.1086 0.1488 0.3977; 0.1451 0.1128 0.6482; 0.1002 0.1120 0.8980; 0.1094 0.3578 0.1323; 0.0896 0.3547 0.6004; 0.1589 0.3535 0.8663; 0.1477 0.6117 0.1485; 0.1107 0.6170 0.3994; 0.1409 0.6116 0.6508; 0.1116 0.6107 0.9007; 0.0907 0.8508 0.1190; 0.1628 0.8731 0.3824; 0.0833 0.8598 0.6262; 0.1722 0.8451 0.8675; 0.3803 0.1549 0.1433; 0.3575 0.1337 0.3990; 0.3925 0.1332 0.6462; 0.3514 0.1280 0.8923; 0.3819 0.3890 0.3694; 0.3410 0.3851 0.6390; 0.4004 0.3820 0.9025; 0.3981 0.6185 0.1458; 0.3661 0.6511 0.4017; 0.3904 0.6294 0.6488; 0.3649 0.6345 0.8965; 0.3354 0.8968 0.1231; 0.4216 0.9012 0.3627; 0.3379 0.8874 0.6225; 0.4180 0.8937 0.8731; 0.6311 0.1149 0.1519; 0.6073 0.1148 0.4015; 0.6413 0.1152 0.6515; 0.5997 0.1236 0.9013; 0.5709 0.3611 0.1295; 0.6636 0.3566 0.3732; 0.5807 0.3543 0.6195; 0.6552 0.3722 0.8807; 0.6536 0.6161 0.1423; 0.6077 0.6071 0.3915; 0.6411 0.6105 0.6428; 0.6140 0.6238 0.8906; 0.5847 0.8591 0.1195; 0.6660 0.8521 0.3721; 0.5850 0.8543 0.6192; 0.6648 0.8638 0.8708; 0.8778 0.1251 0.1362; 0.8538 0.1363 0.3897; 0.8960 0.1366 0.6376; 0.8461 0.1555 0.8808; 0.8430 0.3777 0.1273; 0.9335 0.3961 0.3660; 0.8351 0.3930 0.6229; 0.9189 0.4005 0.8696; 0.8999 0.6222 0.1516; 0.8562 0.6337 0.4000; 0.8905 0.6406 0.6511; 0.8627 0.6373 0.9014; 0.8414 0.8752 0.1376; 0.9184 0.8953 0.3714; 0.8340 0.8988 0.6159; 0.9129 0.8956 0.8752"}}, "notes_on_the_results": {"doubts": ["In LDA, the polar phase distorted past our own limits for counting it as that phase, or changed its variant. It ended 0.27 Å rms from the pure polar phase, with 3 atoms over 0.7 Å from its sites, and 42% of the way to the tetragonal phase."]}, "run_times": ["tighter r²SCAN+rVV10 relaxations of the phases in our DFT code, 12 runs (94 atoms): 41 to 350 s each on 8 vCPUs (AMD EPYC, Intel Xeon).", "one route's r²SCAN+rVV10 relaxations and elastic bands in our DFT code, with starts and steps from PET-MAD, 3 runs (94 atoms): 1,170 to 1,334 s each on 4 vCPUs (AMD EPYC).", "one route's r²SCAN+rVV10 relaxations and elastic bands in our DFT code, with starts and steps from PET-MAD (94 atoms): 1,128 s on 8 vCPUs (AMD EPYC).", "a search for paths with PET-MAD, and its r²SCAN+rVV10 saddles in our DFT code, 2 runs (94 atoms): 833 to 1,199 s each on 16 vCPUs (AMD EPYC).", "r²SCAN+rVV10 single points in our DFT code, with a search for lower electronic states and Bader charges (94 atoms): 482 s on 16 vCPUs (AMD EPYC).", "the phases, bands and saddle relaxed again in r²SCAN, in our DFT code, with steps from PET-MAD (94 atoms): 2,129 s on 8 vCPUs (AMD EPYC).", "tighter r²SCAN relaxations of the phases in our DFT code (94 atoms): 135 s on 8 vCPUs (AMD EPYC).", "r²SCAN single points in our DFT code, with a search for lower electronic states (94 atoms): 353 s on 16 vCPUs (AMD EPYC).", "the phases, bands and saddle relaxed again in PBEsol, in our DFT code, with steps from PET-MAD (94 atoms): 995 s on 8 vCPUs (AMD EPYC).", "tighter PBEsol relaxations of the phases in our DFT code (94 atoms): 118 s on 8 vCPUs (AMD EPYC).", "PBEsol single points in our DFT code, with a search for lower electronic states (94 atoms): 73 s on 16 vCPUs (AMD EPYC).", "the phases, bands and saddle relaxed again in LDA, in our DFT code, with steps from PET-MAD (94 atoms): 228 s on 8 vCPUs (AMD EPYC).", "tighter LDA relaxations of the phases in our DFT code (94 atoms): 67 s on 8 vCPUs (AMD EPYC).", "LDA single points in our DFT code, with a search for lower electronic states (94 atoms): 26 s on 16 vCPUs (AMD EPYC).", "HSE06 single points in our DFT code, with a search for lower electronic states (94 atoms): 47 s on one H200.", "r²SCAN+rVV10 single points in our DFT code, with a search for lower electronic states and Berry phases (94 atoms): 791 s on 16 vCPUs (AMD EPYC).", "r²SCAN single points in our DFT code, with a search for lower electronic states and Berry phases (94 atoms): 1,068 s on 16 vCPUs (AMD EPYC).", "PBEsol single points in our DFT code, with a search for lower electronic states and Berry phases (94 atoms): 290 s on 16 vCPUs (AMD EPYC).", "r²SCAN+rVV10 single points in our DFT code, with a search for lower electronic states, 2 runs (94 atoms): 119 to 120 s each on 8 vCPUs (AMD EPYC)."]}